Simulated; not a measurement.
{"formula": "Y4Rh3Zn", "space_group": "Pmmm", "property": "relaxed structure and formation energy", "method": {"name": "r²SCAN", "program": "dft", "known_error": "On alloys and other crystals with few anions or none in our tests, it missed measured formation enthalpies by 0.05 eV per atom and volumes by 1.5% on average. Its competing phases and elements may have used any of our builds. Put on one zero, their energies agreed within 0.13 meV per atom in nine of ten, but about one magnetic run in fifty ended in another state."}, "notes": ["A learned potential took the relaxation's first steps, and DFT finished it. No distortion of lower symmetry was looked for, except any that an order of spins or orbitals brings, so the crystal may be unstable against one.", "The hull is built from a list of measured and predicted phases of these elements, in the same method. Most of those were relaxed by a learned potential and then loosely by DFT, which in a few left the potential's cell as it was.", "In our tests the cohesive energies of 22 transition metals missed by 0.4 eV per atom on average, and a compound carries its elements' errors in proportion.", "The states at the Fermi level are averaged over about 0.1 eV.", "A label such as Y1 counts that element's sites, in the structure's order.", "The formation energy is relative to hcp Y (ferromagnetic in r²SCAN, unlike the real metal; the moments lower that metal by about 40 meV per Y atom), fcc Rh and hcp Zn.", "Our list of phases has no other structure of this formula, so none was compared."], "values": {"formation_energy_eV_per_atom": -0.75, "energy_above_hull_meV_per_atom": 18, "cohesive_energy_eV_per_atom": 5.03, "band_gap_eV": 0.0, "states_at_fermi_level_per_eV_per_atom": 0.47, "unenhanced_sommerfeld_coefficient_mJ_per_K2_per_mol_of_atoms": 1.11, "density_g_per_cm3": 7.39, "volume_Å3_per_atom": 20.5, "magnetic_order": "none", "dimensions_of_bonding": 3, "is_polar": false, "nearest_neighbours_Å": {"Y–Rh": 2.93, "Y–Zn": 2.99}, "neighbours": {"Y1": "8 Rh (4 at 2.97 and 4 at 2.99 Å) and 6 Y (4 at 3.40 and 2 at 3.45 Å)", "Y2": "4 Zn at 2.99 Å, 4 Rh at 3.00 Å and 6 Y (2 at 3.45 and 4 at 3.50 Å)", "Y3": "6 Rh (2 at 2.93 and 4 at 2.99 Å), 2 Zn at 3.04 Å and 6 Y (2 at 3.40, 2 at 3.45 and 2 at 3.50 Å)", "Rh1": "8 Y (4 at 2.93 and 4 at 2.99 Å) and 6 Rh (4 at 3.44 and 2 at 3.45 Å)", "Rh2": "8 Y (2 at 2.97, 4 at 2.99 and 2 at 3.00 Å), 4 Rh (2 at 3.44 and 2 at 3.45 Å) and 2 Zn at 3.46 Å", "Zn": "8 Y (4 at 2.99 and 4 at 3.04 Å), 2 Zn at 3.45 Å and 4 Rh at 3.46 Å"}, "lowest_mixture_of_other_formulas": [{"formula": "Y2Rh2Zn", "space_group": "Immm", "share_of_atoms": 0.511, "formation_energy_eV_per_atom": -0.816, "structure_is_from": "OQMD"}, {"formula": "Y5Rh3", "space_group": "P4/ncc", "share_of_atoms": 0.455, "formation_energy_eV_per_atom": -0.737, "structure_is_by_analogy": true}, {"formula": "YZn2", "space_group": "Imma", "share_of_atoms": 0.034, "formation_energy_eV_per_atom": -0.453, "structure_is_by_analogy": true}], "energy_above_that_mixture_meV_per_atom": 18}, "structure": {"cell": {"a": 3.454, "b": 4.879, "c": 9.734}, "sites": [["Y", "1a", 0, 0, 0], ["Y", "1c", 0, 0, 0.5], ["Y", "2r", 0, 0.5, 0.2427], ["Rh", "1f", 0.5, 0.5, 0], ["Rh", "2s", 0.5, 0, 0.2486], ["Zn", "1h", 0.5, 0.5, 0.5]], "relaxed_in": "r²SCAN", "before_relaxation": {"source": "a guess, made by putting other elements into another crystal's structure, and relaxing or resizing it with learned potentials", "space_group": "Pmmm", "cell": {"a": 3.467, "b": 4.868, "c": 9.704}, "sites": [["Y", "1a", 0, 0, 0], ["Y", "1c", 0, 0, 0.5], ["Y", "2r", 0, 0.5, 0.2419], ["Rh", "1f", 0.5, 0.5, 0], ["Rh", "2s", 0.5, 0, 0.2505], ["Zn", "1h", 0.5, 0.5, 0.5]]}}, "notes_on_the_results": {"notes": ["The relaxed crystal is itself among the listed phases, one built by analogy with a form of Y₄RuRh₃.", "No lower state came from starting with parallel or opposed spins. The first, coarse run had moments, which died in the relaxation."]}, "run_times": {"relaxation_and_ground_state": ["The learned potential PET-MAD, first guess at the structure, which DFT may not use (8 atoms): 12 s on 4 vCPUs (AMD EPYC).", "r²SCAN single point, 10 runs (8 atoms): from 9 s (216 k-points, light settings) to 25 s (210 k-points, spin-polarised, light settings) on 4 vCPUs (AMD EPYC), summing to 2.7 min.", "r²SCAN single point, 4 runs (16 atoms, spin-polarised, light settings): from 11 s to 16 s (both of those: 96 k-points) on 16 vCPUs (AMD EPYC), summing to 53 s.", "r²SCAN relaxation, 3 runs (8 atoms): from 12 s (560 k-points, 4 steps) to 18 s (240 k-points, spin-polarised, 5 steps) on 16 vCPUs (AMD EPYC), summing to 47 s.", "r²SCAN single point with band energies (8 atoms, 270 k-points, bands at 255 k-points): 9 s on 16 vCPUs (AMD EPYC).", "Together these used 41 vCPU-minutes."]}}